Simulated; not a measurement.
{"formula": "KSbSiS4", "space_group": "P2_1/c", "property": "relaxed structure and formation energy", "method": {"name": "r²SCAN+rVV10", "program": "dft"}, "notes": ["A learned potential took the relaxation's first steps, and DFT finished it. No distortion of lower symmetry was looked for, except any that an order of spins or orbitals brings, so the crystal may be unstable against one.", "The values with spin–orbit coupling rest on a further run, with no atom moved. All the others leave it out.", "The hull is built from a list of measured and predicted phases of these elements, in the same method. Most of those were relaxed by a learned potential and then loosely by DFT, which in a few left the potential's cell as it was.", "A label such as S1 counts that element's sites, in the structure's order.", "Our list of phases has no other structure of this formula, so none was compared.", "The gap in r²SCAN+rVV10 is typically 20 to 30% too narrow, by our tests."], "structure": {"cell": {"a": 6.41, "b": 6.835, "c": 17.177, "beta": 108.58}, "sites": [["K", "4e", 0.2031, 0.2392, 0.4631], ["Sb", "4e", 0.2628, 0.1545, 0.2173], ["Si", "4e", 0.3046, 0.7291, 0.8481], ["S", "4e", 0.0837, 0.7224, 0.4157], ["S", "4e", 0.1137, 0.6868, 0.7204], ["S", "4e", 0.4933, 0.0163, 0.1348], ["S", "4e", 0.492, 0.5158, 0.1231]], "relaxed_in": "r²SCAN+rVV10", "before_relaxation": {"source": "a guess, made by putting other elements into another crystal's structure, and relaxing or resizing it with learned potentials", "space_group": "P2_1/c", "cell": {"a": 6.456, "b": 6.986, "c": 17.349, "beta": 108.14}, "sites": [["K", "4e", 0.2011, 0.2409, 0.4627], ["Sb", "4e", 0.2637, 0.1479, 0.2184], ["Si", "4e", 0.3033, 0.7308, 0.8478], ["S", "4e", 0.0795, 0.712, 0.4127], ["S", "4e", 0.1187, 0.6843, 0.7213], ["S", "4e", 0.4967, 0.0189, 0.1369], ["S", "4e", 0.498, 0.5099, 0.1219]]}}, "values": {"formation_energy_eV_per_atom": -0.866, "energy_above_hull_meV_per_atom": 0, "cohesive_energy_eV_per_atom": 3.84, "band_gap_eV": 2.33, "gap_is_direct": false, "least_direct_gap_eV": 2.4, "density_g_per_cm3": 2.95, "volume_Å3_per_atom": 25.48, "magnetic_order": "none", "formation_energy_with_spin_orbit_eV_per_atom": -0.862, "band_gap_with_spin_orbit_eV": 2.23, "least_direct_gap_with_spin_orbit_eV": 2.3, "dimensions_of_bonding": 3, "is_polar": false, "nearest_neighbours_Å": {"Si–S": 2.08, "Sb–S": 2.53, "K–S": 3.19}, "neighbours": {"K": "8 S at 3.19 to 3.65 Å", "Sb": "5 S at 2.53 to 3.13 Å [2 more S at 3.52 to 3.53 Å]", "Si": "4 S at 2.08 to 2.16 Å [SiS₄ tetrahedron, angles 104 to 118°]", "S1": "1 Si at 2.12 Å, 1 Sb at 2.67 Å (Si–S–Sb 94°) and 3 K (1 at 3.20, 1 at 3.43 and 1 at 3.65 Å)", "S2": "1 Si at 2.16 Å, 2 Sb at 2.53 and 3.13 Å and 1 K at 3.20 Å", "S3": "1 Si at 2.13 Å, 1 Sb at 2.53 Å (Si–S–Sb 93°) and 2 K at 3.38 and 3.50 Å", "S4": "1 Si at 2.08 Å, 1 Sb at 2.85 Å and 2 K at 3.19 and 3.28 Å"}, "shortest_distances_of_other_pairs_Å": {"Sb–Si": 3.4, "K–Si": 3.74}, "lowest_mixture_of_other_formulas": [{"formula": "K2Si2S5", "space_group": "C2/c", "share_of_atoms": 0.643, "formation_energy_eV_per_atom": -1.167, "structure_is_from": "OQMD"}, {"formula": "Sb2S3", "space_group": "Pnma", "share_of_atoms": 0.357, "formation_energy_eV_per_atom": -0.319, "structure_is_from": "the Materials Project"}], "energy_above_that_mixture_meV_per_atom": -1}, "notes_on_the_results": {"notes": ["Through its 5 S, Sb shares edges with 2 Si, and corners with 2 Sb (Sb–S–Sb 132°) and 1 Si. Through its 4 S, Si shares edges with 2 Sb, and a corner with 1 Sb. That count leaves out K.", "The formation energy is relative to bcc K, rhombohedral Sb, diamond Si and orthorhombic S₈.", "The relaxed crystal is itself among the listed phases, one built by analogy with a form of KBiSiS₄.", "No moments survive from a start with parallel spins.", "The band gap is indirect, from a point near k = (0.34, 0.2, −0.53) to the zone-boundary point k = (0.5, 0, −0.5). At their nearest, the two edges' k-points lie 0.24 Å⁻¹ apart. The least direct gap lies at a point near k = (0.5, 0.09, 0). Here k is in the reciprocal axes of the conventional cell."], "on_the_method": {"known_error": "On compounds with a large volume per atom in our tests, it missed measured formation enthalpies by 0.06 eV per atom and volumes by 1.7% on average. Its competing phases and elements may have used any of our builds. Put on one zero, their energies agreed within 0.13 meV per atom in nine of ten, but about one magnetic run in fifty ended in another state."}}, "run_times": {"relaxation_and_ground_state": ["The learned potential PET-MAD, first guess at the structure, which DFT may not use (28 atoms): 10 s on 4 vCPUs (AMD EPYC).", "r²SCAN+rVV10 single point, 2 runs (28 atoms): 18 s (18 k-points, spin-polarised) and 21 s (60 k-points) on 16 vCPUs (Intel Xeon).", "r²SCAN+rVV10 single point (28 atoms, 12 k-points): 31 s on 4 vCPUs (Intel Xeon).", "r²SCAN+rVV10 relaxation (28 atoms, 18 k-points, 10 steps): 26 s on 16 vCPUs (Intel Xeon).", "r²SCAN+rVV10 single point with band energies, 3 runs (28 atoms, 18 k-points): from 16 s (bands at 23 k-points) to 36 s (bands at 25 k-points) on 16 vCPUs (Intel Xeon), summing to 77 s.", "r²SCAN+rVV10+SOC single point with band energies (28 atoms, 12 k-points, bands at 15 k-points): 53 s on 16 vCPUs (Intel Xeon).", "Together these used 55 vCPU-minutes."]}}